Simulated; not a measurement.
{"formula": "ZnSiSb2", "space_group": "I-42d", "property": "second-order optical susceptibility", "method": {"name": "r²SCAN perturbation theory to third order, for the electrons at low frequency with the ions held, on the structure from r²SCAN+rVV10", "program": "The DFT code, with our own scripts for the figures over directions", "known_error": "In our tests on CdTe, ZnGeP₂, GaAs and ZnO, whose gaps in r²SCAN are under 1.5 eV, the largest entries were 1.2, 1.2, 1.35 and 3.2 times those measured with infrared light (ZnO's by Zu et al., arXiv:2304.14532), and a smaller entry was far rougher."}, "notes": ["The response has local fields but no excitons, and keeps r²SCAN's own gap, which is about 0.9 eV on its k-mesh, though a mesh can miss the band edges.", "d is half of χ⁽²⁾, in Voigt's notation with x, y and z along a, b and c. Symmetry, and Kleinman's at low frequency, gives the entries that aren't listed, and all change sign in the inverted crystal.", "A powder's d is Kurtz and Perry's root mean square over orientations, which ignores phase matching. The largest d is a size, without its sign.", "A direction in square brackets is a lattice vector's.", "The values leave out spin–orbit coupling.", "The remaining notes are on the crystal's structure and ground state.", "Without spin–orbit coupling, a narrow gap in r²SCAN+rVV10 of a compound of Sb, Te, Hg or Tl can be too wide as well as too narrow.", "With spin–orbit coupling a gap in r²SCAN+rVV10 is usually too narrow, so it needn't be nearer the real one than the gap without."], "values": {"powder_d_pm_per_V": 176, "largest_d_with_pump_and_harmonic_polarised_alike_pm_per_V": 241, "light_polarised_for_that_d": "along [221]", "d_pm_per_V": {"d14": 209}, "refractive_indices_for_light_polarised": {"across c": 3.754, "along c": 3.8}, "miller_ratio_pm_per_V": 0.077}, "structure": {"cell": {"a": 6.038, "c": 11.898}, "sites": [["Zn", "4a", 0, 0, 0], ["Si", "4b", 0, 0, 0.5], ["Sb", "8d", 0.2541, 0.25, 0.125]], "relaxed_in": "r²SCAN+rVV10", "starting_structure": "a calculated one from the Alexandria database"}, "ground_state": {"method": "r²SCAN+rVV10", "program": "dft", "energy_above_hull_meV_per_atom": 40, "magnetic_order": "none"}, "notes_on_the_results": {"notes": ["Miller's ratio is the powder's d over the cube of the mean linear susceptibility. The run bounds its own numerical error at 0.30 pm/V in an entry of d."]}, "run_times": {"this_property": ["r²SCAN DFPT Raman tensors and χ⁽²⁾ with their ground state (8 atoms, 4×4×4 k-mesh, 9×9×9 k-mesh for the density and further k-points of its own for the field's response): 15 min on 16 vCPUs (AMD EPYC)."]}}